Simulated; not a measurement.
{"formula": "CdTeO3", "space_group": "Pnma", "property": "relaxed structure and ground state", "method": {"name": "PBE", "program": "VASP 6.6.1", "in_general": "The crystal is relaxed with density functional theory in VASP, a plane-wave PAW code, using PBE, a GGA functional, with spin. DFT starts from a learned potential's guess (PET-MAD or PET-OMat) where that lies near the starting structure, and from the starting structure too where the guess goes far. A few collinear magnetic orders are tried wherever a moment survives, and the relaxation keeps the starting symmetry unless such an order lowers it. All this is at 0 K, for perfectly ordered crystals, without zero-point energy, spin–orbit coupling, a Hubbard U or long-range dispersion forces. VASP gives the energies, forces and stresses, and our own optimiser moves the atoms and the cell, with the stress corrected for the finite cutoff."}, "structure": {"cell": {"a": 7.648, "b": 14.673, "c": 11.259}, "sites": [["Cd", "8d", 0.0314, -0.0002, 0.2354], ["Cd", "8d", 0.2058, 0.1321, 0.9819], ["Te", "4c", 0.1876, 0.25, 0.2314], ["Te", "4c", 0.4408, 0.25, 0.7345], ["Te", "8d", 0.1911, 0.0837, 0.5025], ["O", "4c", 0.1663, 0.25, 0.855], ["O", "4c", 0.3411, 0.25, 0.0987], ["O", "8d", -0.0038, 0.6493, 0.3342], ["O", "8d", 0.0522, 0.1513, 0.1717], ["O", "8d", 0.0902, 0.598, 0.0814], ["O", "8d", 0.1332, 0.5236, 0.5905], ["O", "8d", 0.2338, 0.5055, 0.8707]], "relaxed_in": "PBE", "starting_structure": "a measured one from the Crystallography Open Database", "before_relaxation": {"space_group": "Pnma", "cell": {"a": 7.458, "b": 14.522, "c": 11.046}, "sites": [["Cd", "8d", 0.0352, 0.0007, 0.2329], ["Cd", "8d", 0.2169, 0.133, 0.98], ["Te", "4c", 0.1909, 0.25, 0.2336], ["Te", "4c", 0.4254, 0.25, 0.7301], ["Te", "8d", 0.194, 0.085, 0.5002], ["O", "4c", 0.16, 0.25, 0.8448], ["O", "4c", 0.3478, 0.25, 0.0982], ["O", "8d", 0.0145, 0.6492, 0.3335], ["O", "8d", 0.0596, 0.1525, 0.1743], ["O", "8d", 0.0875, 0.5951, 0.074], ["O", "8d", 0.1376, 0.5192, 0.5932], ["O", "8d", 0.2314, 0.508, 0.8686]]}}, "values": {"volume_Å3_per_atom": 15.79, "density_g_per_cm3": 6.06, "formation_energy_eV_per_atom": -1.095, "band_gap_eV": 2.58, "least_direct_gap_eV": 2.67, "magnetic_order": "none"}, "measured": ["Measured at 293 K: a = 7.458 Å, b = 14.522 Å and c = 11.046 Å (Poupon et al., Dalton Transactions, 2017; COD 7041643). The relaxed volume is 5.6% larger. In the measured cell, the relaxed fractional coordinates put every atom within 0.14 Å of its measured place."], "notes_on_the_results": {"notes": ["Relaxed CdTeO₃: space group Pnma, 80 atoms in the primitive cell, 15.79 Å³ per atom, 6.06 g/cm³", "Neighbours: Cd1 has 6 O at 2.29 to 2.47 Å. Cd2 has 7 O (6 at 2.26 to 2.46 and 1 at 2.83 Å). Te1 and Te3 have 3 O at 1.90 to 1.96 Å [TeO₃ trigonal pyramid]. Te2 has 3 O (2 at 1.92 and 1 at 2.00 Å) [TeO₃ trigonal pyramid]. O1, O2, O4, O5 and O6 have 1 Te at 1.90 to 2.00 Å and 2 Cd at 2.26 to 2.46 Å. O3 has 1 Te at 1.92 Å and 2 Cd at 2.47 and 2.83 Å. O7 has 1 Te at 1.96 Å and 3 Cd (2 at 2.36 and 1 at 2.39 Å). The shortest Cd–Cd distance is 3.46 Å.", "Formation energy: −1.095 eV per atom, from hcp Cd (space group P6_3/mmc), trigonal Te (space group P3_121) and O₂ molecules.", "Magnetism: no moments survive from a start with parallel spins.", "Band gap (PBE): 2.58 eV, indirect, from Γ to a point near k = (0.29, 0, 0). At their nearest, the two edges' k-points lie 0.24 Å⁻¹ apart. The least direct gap is 2.67 eV, at a point near k = (0.19, 0, 0). Here k is in the reciprocal axes of the conventional cell."]}, "run_times": {"this_calculation": ["The learned potential PET-MAD, first guess at the structure, which DFT may not use (80 atoms): 26 s on 4 vCPUs (AMD EPYC).", "VASP, PBE single point, 2 runs (80 atoms): 8.7 min (4 k-points, spin-polarised, light settings) and 16 min (16 k-points) on 32 vCPUs (AMD EPYC).", "The learned potential PET-OMat, finite-difference Hessian to precondition DFT's relaxation (80 atoms): 24 s on 4 vCPUs (AMD EPYC).", "VASP, PBE relaxation (80 atoms, 4 k-points, 5 steps): 23 min on 32 vCPUs (AMD EPYC).", "VASP, PBE single point with band energies (80 atoms, 12 k-points, bands at 82 k-points): 73 min on 32 vCPUs (AMD EPYC).", "Together these used 65 vCPU-hours."]}}